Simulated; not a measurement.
{"formula": "C6H16Cl2N2O3", "space_group": "P2_1", "property": "relaxed structure and formation energy", "method": {"name": "r²SCAN+rVV10", "program": "dft", "known_error": "On molecular and organic crystals with hydrogen in our tests, none with a Hubbard U, it put 14 formation energies 0.1 eV per atom below their measured enthalpies, and made volumes 5% too small, on average. Its competing phases and elements may have used any of our builds. Put on one zero, their energies agreed within 0.13 meV per atom in nine of ten, but about one magnetic run in fifty ended in another state."}, "notes": ["A learned potential took the relaxation's first steps, and DFT finished it. No distortion of lower symmetry was looked for, except any that an order of spins or orbitals brings, so the crystal may be unstable against one.", "The hull is built from a list of measured and predicted phases of these elements, in the same method. Most of those were relaxed by a learned potential and then loosely by DFT, which in a few left the potential's cell as it was.", "The formation energy leaves out zero-point energy, which matters with so much hydrogen, and in our tests those of compounds rich in N–H bonds lay 0.06 to 0.19 eV per atom below their measured enthalpies.", "The cohesive energy is relative to free atoms, and not to free molecules.", "An organic compound can lie far above the hull and still keep, since its bonds change only over high barriers.", "The groups are judged by their atoms' distances, and leave out bonds to metals.", "A label such as C1 counts that element's sites, in the structure's order.", "The formation energy is relative to graphite, H₂ molecules, O₂ molecules, N₂ molecules and Cl₂ molecules.", "Our list of phases has no other structure of this formula, so none was compared.", "In a crystal of molecules, the gap in r²SCAN+rVV10 was typically 35 to 45% narrower than by G₀W₀ in our tests."], "structure": {"cell": {"a": 8.579, "b": 7.054, "c": 9.656, "beta": 106.61}, "sites": [["C", "2a", 0.0141, 0, 0.3476], ["C", "2a", 0.0542, 0.5817, 0.804], ["C", "2a", 0.1574, 0.7075, 0.2993], ["C", "2a", 0.177, 0.8996, 0.3722], ["C", "2a", 0.2201, 0.676, 0.8236], ["C", "2a", 0.2597, 0.8148, 0.9481], ["H", "2a", 0.03, 0.1886, 0.1777], ["H", "2a", 0.0329, 0.1172, 0.4248], ["H", "2a", 0.0675, 0.474, 0.8884], ["H", "2a", 0.072, 0.4024, 0.6253], ["H", "2a", 0.0713, 0.6196, 0.335], ["H", "2a", 0.1137, 0.7221, 0.1822], ["H", "2a", 0.2075, 0.0643, 0.9946], ["H", "2a", 0.2194, 0.7525, 0.7249], ["H", "2a", 0.2592, 0.987, 0.3296], ["H", "2a", 0.2875, 0.9904, 0.5635], ["H", "2a", 0.3171, 0.5035, 0.2596], ["H", "2a", 0.3362, 0.5355, 0.4332], ["H", "2a", 0.3413, 0.4451, 0.7623], ["H", "2a", 0.3559, 0.4521, 0.9408], ["H", "2a", 0.4133, 0.6959, 0.3444], ["H", "2a", 0.4644, 0.601, 0.8691], ["O", "2a", 0.1653, 0.9666, 0.9178], ["O", "2a", 0.2499, 0.8664, 0.5224], ["O", "2a", 0.3647, 0.7884, 0.0612], ["N", "2a", 0.3155, 0.6059, 0.3358], ["N", "2a", 0.353, 0.5342, 0.851], ["Cl", "2a", 0.3211, 0.2792, 0.1154], ["Cl", "2a", 0.3418, 0.2958, 0.5779]], "relaxed_in": "r²SCAN+rVV10", "before_relaxation": {"source": "a measured one from the Crystallography Open Database", "space_group": "P2_1", "cell": {"a": 8.622, "b": 7.049, "c": 9.806, "beta": 106.49}, "sites": [["C", "2a", 0.0126, 0, 0.3469], ["C", "2a", 0.0557, 0.5818, 0.8023], ["C", "2a", 0.1565, 0.7071, 0.2996], ["C", "2a", 0.1753, 0.9, 0.3714], ["C", "2a", 0.2209, 0.6763, 0.8212], ["C", "2a", 0.2597, 0.8156, 0.9439], ["H", "2a", 0.0299, 0.1794, 0.1813], ["H", "2a", 0.0321, 0.1204, 0.4206], ["H", "2a", 0.0652, 0.4774, 0.8758], ["H", "2a", 0.0698, 0.4057, 0.6284], ["H", "2a", 0.0711, 0.6234, 0.3285], ["H", "2a", 0.1151, 0.7242, 0.1863], ["H", "2a", 0.2135, 0.0624, 0.9889], ["H", "2a", 0.2208, 0.749, 0.73], ["H", "2a", 0.2539, 0.9874, 0.3304], ["H", "2a", 0.2866, 0.9884, 0.5606], ["H", "2a", 0.321, 0.4934, 0.2624], ["H", "2a", 0.3404, 0.5284, 0.4355], ["H", "2a", 0.3418, 0.4414, 0.7625], ["H", "2a", 0.361, 0.4514, 0.9447], ["H", "2a", 0.415, 0.6964, 0.3472], ["H", "2a", 0.468, 0.5984, 0.8689], ["O", "2a", 0.1684, 0.9693, 0.9133], ["O", "2a", 0.2466, 0.8669, 0.5193], ["O", "2a", 0.3611, 0.7885, 0.0553], ["N", "2a", 0.3138, 0.6043, 0.3368], ["N", "2a", 0.3537, 0.5345, 0.8495], ["Cl", "2a", 0.3189, 0.2818, 0.1127], ["Cl", "2a", 0.3449, 0.2963, 0.58]]}}, "values": {"formation_energy_eV_per_atom": -0.524, "energy_above_hull_meV_per_atom": 122, "cohesive_energy_eV_per_atom": 4.12, "band_gap_eV": 5.17, "gap_is_direct": true, "least_direct_gap_eV": 5.17, "density_g_per_cm3": 1.39, "volume_Å3_per_atom": 9.66, "magnetic_order": "none", "covalent_groups_of_non_metals_per_formula_unit": {"C6H16N2O3": 1}, "dimensions_of_bonding": 0, "is_polar": true, "nearest_neighbours_Å": {"H–O": 0.98, "H–N": 1.03, "C–H": 1.09, "C–O": 1.22, "H–Cl": 1.99}, "neighbours": {"C1 and C2": "2 H at 1.09 to 1.10 Å (107° apart) and 2 C at 1.52 to 1.53 Å (C–C–C 112 to 114°)", "C3": "2 H at 1.09 Å (109° apart), 1 N at 1.48 Å and 1 C at 1.51 Å (N–C–C 110°)", "C4": "1 H at 1.10 Å, 1 O at 1.43 Å and 2 C at 1.51 and 1.52 Å", "C5": "1 H at 1.09 Å, 1 N at 1.48 Å and 2 C at 1.51 and 1.53 Å", "C6": "2 O at 1.22 and 1.32 Å (125° apart) and 1 C at 1.51 Å", "H1, H2, H3, H4, H5, H6, H8 and H9": "1 C at 1.09 to 1.10 Å", "H7": "1 O at 1.00 Å, facing 1 Cl at 1.99 Å (O–H···Cl 166°)", "H10": "1 O at 0.98 Å, facing 1 Cl at 2.20 Å (O–H···Cl 160°)", "H11, H12, H13, H14, H15 and H16": "1 N at 1.03 to 1.04 Å, facing 1 Cl at 2.07 to 2.20 Å (N–H···Cl 157 to 176°)", "O1 and O2": "1 H at 0.98 to 1.00 Å and 1 C at 1.32 to 1.43 Å", "O3": "1 C at 1.22 Å", "N1 and N2": "3 H at 1.03 to 1.04 Å and 1 C at 1.48 Å", "Cl1 and Cl2": "1 H at 1.99 to 2.07 Å"}, "lowest_mixture_of_other_formulas": [{"formula": "NH4Cl", "space_group": "P-43m", "share_of_atoms": 0.414, "formation_energy_eV_per_atom": -0.706, "structure_is_from": "the Materials Project"}, {"formula": "H2O", "space_group": "R-3", "share_of_atoms": 0.31, "formation_energy_eV_per_atom": -1.067, "structure_is_from": "the Materials Project"}, {"formula": "C", "share_of_atoms": 0.19}, {"formula": "CH4", "space_group": "I-43m", "share_of_atoms": 0.086, "formation_energy_eV_per_atom": -0.258, "structure_is_from": "the Materials Project"}], "energy_above_that_mixture_meV_per_atom": 122}, "measured": ["Measured at 100 K: a = 8.622 Å, b = 7.049 Å, c = 9.806 Å and β = 106.49° (Jha et al., Acta Crystallographica B, 2020; COD 2022065). The relaxed volume is 2.0% smaller. In the measured cell, the relaxed fractional coordinates put every atom but H within 0.06 Å of its measured place, and every H within 0.13 Å. A measured place of H is often rough, above all where it was found with X-rays, which hardly see H and put it too near the atom that it is bonded to.", "Measured: volume 9.85 Å³/atom (100 K, diffraction).", "Measured: volume 8.79 Å³/atom (293 K, diffraction)."], "notes_on_the_results": {"notes": ["The strongest bonds, judged by their lengths, form separate C₆H₁₆O₃N₂ groups and single Cl atoms, and the shortest contact between those is H–Cl at 1.99 Å. Between atoms other than H it is O–N at 2.90 Å.", "The relaxed crystal is itself among the listed phases, and the Materials Project or the COD lists a sample in its space group.", "No moments survive from a start with parallel spins.", "The band gap is direct, at Γ."]}, "run_times": {"relaxation_and_ground_state": ["The learned potential PET-MAD, first guess at the structure, which DFT may not use (58 atoms): 20 s on 4 vCPUs (Intel Xeon).", "r²SCAN+rVV10 single point (58 atoms, 18 k-points, spin-polarised): 16 s on 16 vCPUs (AMD EPYC).", "r²SCAN+rVV10 relaxation, 2 runs (58 atoms): 30 s (72 k-points, 2 steps) and 54 s (18 k-points, 15 steps) on 16 vCPUs (AMD EPYC).", "r²SCAN+rVV10 single point with band energies, 2 runs (58 atoms, 24 k-points): 13 s (bands at 5 k-points) and 37 s (bands at 66 k-points) on 16 vCPUs (AMD EPYC).", "Together these used 41 vCPU-minutes."]}}